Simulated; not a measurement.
{"formula": "SnI2O6F2", "space_group": "P2_1", "property": "orbital make-up of the electronic states", "method": {"name": "r²SCAN+rVV10, with Löwdin's projections of the states", "program": "our DFT code", "known_error": "In our tests on 61 crystals, our DFT code and VASP agreed within 0.05 eV on a centre and 1 point on a share nine times in ten, but another choice of orbitals often changes a share by 10 to 60% of itself, and typically moves a centre by 0.1 eV, or by 0.3 for an early metal's d and 0.7 for a metal's p."}, "notes": ["Our DFT code projects the states on free atoms' orbitals, made orthogonal by Löwdin's method, and our own script averages over energy, so counts and shares are approximate.", "A shell's centre is the mean energy of the middle 80% of its filled states, over all its element's atoms, and its marks are the means around their 10% and 90% points. Its count includes its share of the bonds, so a formally empty shell has one too.", "What a shell has below the lowest energy that is counted, as in the 2s bands of N, O and F, is left out, so its count can be short.", "Energies are from the valence-band top, and states are counted down to −12 eV, or −17 for Sn 5s. A shell may have gaps between its marks, so its centre is a mean and needn't be a level. Weight in a distant band can pull a mark far out, and the centre too.", "The shares of the highest filled and the lowest empty state are means over any states that are degenerate with them. Those within 0.3 eV can differ, since a flatter band nearby can outweigh that state.", "The rest of the states lies in shells that aren't named, such as most elements' outer s, or in no orbital, as between the atoms.", "These states are calculated without spin–orbit coupling, which would split I 5p and Sn 5p.", "The remaining notes are on the crystal's structure and ground state.", "The gap in r²SCAN+rVV10 is typically 20 to 30% too narrow, by our tests."], "structure": {"cell": {"a": 5.421, "b": 9.868, "c": 6.157, "beta": 104.79}, "sites": [["Sn", "2a", 0.1947, 0, 0.289], ["I", "2a", 0.1966, 0.3885, 0.358], ["I", "2a", 0.4115, 0.619, 0.0592], ["O", "2a", 0.0512, 0.8741, 0.4869], ["O", "2a", 0.1393, 0.5667, 0.2856], ["O", "2a", 0.1402, 0.607, 0.8092], ["O", "2a", 0.3463, 0.1349, 0.1058], ["O", "2a", 0.4628, 0.4025, 0.6116], ["O", "2a", 0.4769, 0.4412, 0.1241], ["F", "2a", 0.0978, 0.8634, 0.0479], ["F", "2a", 0.2931, 0.1363, 0.5338]], "relaxed_in": "r²SCAN+rVV10", "starting_structure": "a measured one from the Crystallography Open Database"}, "values": {"filled_shells": {"Sn 5s": {"electrons_per_atom": 0.6, "centre_eV": -6.86, "lower_mark_eV": -10.1, "upper_mark_eV": -3.0}, "Sn 5p": {"electrons_per_atom": 0.8, "centre_eV": -4.46, "lower_mark_eV": -8.1, "upper_mark_eV": -1.8}, "I 5p": {"electrons_per_atom": 2.2, "centre_eV": -4.87, "lower_mark_eV": -7.1, "upper_mark_eV": -1.6}, "O 2p": {"electrons_per_atom": 4.9, "centre_eV": -2.12, "lower_mark_eV": -6.0, "upper_mark_eV": -0.4}, "F 2p": {"electrons_per_atom": 5.6, "centre_eV": -2.97, "lower_mark_eV": -4.9, "upper_mark_eV": -1.5}}, "shares_within_0.3_eV_of_the_valence_band_top_percent": {"O 2p": 84, "I 5p": 5, "F 2p": 3, "the rest": 8}, "shares_within_0.3_eV_of_the_conduction_band_bottom_percent": {"I 5p": 39, "O 2p": 21, "Sn 5s": 19, "F 2p": 4, "Sn 5p": 1, "the rest": 16}, "shares_of_the_highest_filled_state_percent": {"O 2p": 83, "I 5p": 5, "F 2p": 3, "the rest": 9}, "shares_of_the_lowest_empty_state_percent": {"I 5p": 37, "Sn 5s": 23, "O 2p": 19, "F 2p": 5, "the rest": 16}}, "ground_state": {"method": "r²SCAN+rVV10", "program": "our DFT code", "energy_above_hull_meV_per_atom": 0, "magnetic_order": "none"}, "run_times": {"this_property": ["Our DFT code, r²SCAN+rVV10 single point with density of states (22 atoms, 75 k-points, 660-point k-mesh for the density of states): 2.2 min on 16 vCPUs (AMD EPYC)."]}}